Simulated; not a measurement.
{"formula": "C8H4O4Sn", "space_group": "C2", "property": "Seebeck coefficient against doping and temperature", "of": {"carriers": "electrons"}, "method": {"name": "Boltzmann equation at a constant relaxation time, on r²SCAN's bands with spin–orbit coupling and without rVV10", "program": "The DFT code and BoltzTraP2 26.3.1", "known_error": "In our only tests with gaps over 1 eV in r²SCAN, on three oxides and TiCoSb, whose gaps reach 2.2 eV, it fell short of all 14 measured coefficients, typically by a third. Our checks add no k-points between the lines that a note describes, so a value can occasionally be off by several times what they show, above all where many bands cross near an edge, as in a supercell."}, "notes": ["Each mass is that of one parabolic band with as many electrons and the same conductivity or Seebeck coefficient.", "While one sign of carrier conducts, the coefficient depends on how the relaxation time changes with energy, and not on its length. The second set of values has scattering in proportion to the density of states, which in doped crystals missed measurements by more, nearly always falling short, and sometimes had the wrong sign.", "The highest power factor is sought among the dopings of 10¹⁷ to 10²¹ per cm³ that give the coefficient the carriers' own sign, and leave the Fermi level within 0.5 eV of the gap.", "Doping only moves the Fermi level in the static crystal's bands, which is crude at 10²¹ per cm³. Phonon drag and polarons are left out, and whether the crystal can be so doped or so heated isn't calculated.", "The remaining notes are on the crystal's structure and ground state.", "The gap in r²SCAN+rVV10 is typically 20 to 30% too narrow, by our tests."], "caution": "Some of these results are doubtful; see the notes after them.", "structure": {"cell": {"a": 14.114, "b": 4.783, "c": 12.671, "beta": 118.56}, "sites": [["Sn", "4c", 0.1362, -0.0147, 0.045], ["H", "4c", 0.0849, 0.0389, 0.6417], ["H", "4c", 0.0999, 0.2273, 0.473], ["H", "4c", 0.2079, 0.6442, 0.296], ["H", "4c", 0.247, 0.0349, 0.4395], ["C", "4c", 0.0199, 0.3993, 0.1557], ["C", "4c", 0.02, 0.9506, 0.6536], ["C", "4c", 0.0401, 0.6277, 0.244], ["C", "4c", 0.0428, 0.739, 0.7377], ["C", "4c", 0.0839, 0.057, 0.4101], ["C", "4c", 0.1445, 0.7332, 0.3102], ["C", "4c", 0.1572, 0.6424, 0.8043], ["C", "4c", 0.1663, 0.9492, 0.3916], ["O", "4c", 0.0736, 0.2927, 0.8946], ["O", "4c", 0.0969, 0.3326, 0.1366], ["O", "4c", 0.1935, 0.4832, 0.7549], ["O", "4c", 0.2189, 0.742, 0.9101]], "relaxed_in": "r²SCAN+rVV10", "starting_structure": "a measured one from the Crystallography Open Database"}, "values": {"net_doping_per_cm3": [1e+18, 1e+19, 1e+20, 1e+21], "seebeck_coefficient_microvolt_per_K": {"300 K": [-657, -458, -260, -65], "600 K": [-710, -512, -313, -118], "900 K": [-740, -542, -344, -145]}, "seebeck_coefficient_with_scattering_by_density_of_states_microvolt_per_K": {"300 K": [-659, -461, -268, -74], "600 K": [-709, -511, -312, -102], "900 K": [-730, -531, -332, -126]}, "seebeck_coefficient_by_axis_microvolt_per_K": {"best conducting": {"300 K": [-669, -470, -272, -68], "600 K": [-717, -518, -319, -120], "900 K": [-744, -546, -347, -147]}, "second": {"300 K": [-599, -400, -199, -1], "600 K": [-651, -453, -254, -71], "900 K": [-695, -497, -299, -117]}, "third": {"300 K": [-586, -388, -188, -8], "600 K": [-648, -449, -251, -76], "900 K": [-692, -494, -297, -114]}}, "conductivity_over_relaxation_time_1e18_per_ohm_m_s": {"300 K": [0.0095, 0.095, 0.93, 7.7], "600 K": [0.0081, 0.081, 0.8, 7.1], "900 K": [0.0071, 0.071, 0.7, 6.3]}, "conductivity_over_relaxation_time_by_axis_1e18_per_ohm_m_s": {"best conducting": {"300 K": [0.024, 0.24, 2.4, 22], "600 K": [0.022, 0.22, 2.2, 20], "900 K": [0.02, 0.2, 1.9, 18]}, "second": {"300 K": [0.0036, 0.036, 0.32, 1.1], "600 K": [0.0019, 0.019, 0.18, 0.99], "900 K": [0.0013, 0.013, 0.12, 0.86]}, "third": {"300 K": [0.0011, 0.011, 0.097, 0.29], "600 K": [0.00055, 0.0055, 0.051, 0.28], "900 K": [0.00037, 0.0037, 0.035, 0.25]}}, "fermi_level_above_the_conduction_band_bottom_eV": {"300 K": [-0.14, -0.08, -0.02, 0.08], "600 K": [-0.33, -0.21, -0.09, 0.07], "900 K": [-0.53, -0.35, -0.17, 0.05]}, "conductivity_mass_in_electron_masses": {"300 K": [3.0, 3.0, 3.0, 3.7], "600 K": [3.5, 3.5, 3.5, 4.0], "900 K": [4.0, 4.0, 4.0, 4.5]}, "seebeck_mass_in_electron_masses": {"300 K": [3.5, 3.5, 3.4, 2.2], "600 K": [2.7, 2.7, 2.6, 2.2], "900 K": [2.3, 2.3, 2.2, 1.9]}, "highest_power_factor_over_relaxation_time_1e10_W_per_m_K2_s": {"300 K": 7.4, "600 K": 12, "900 K": 14}, "doping_at_that_power_factor_per_cm3": {"300 K": 3e+20, "600 K": 5e+20, "900 K": 6e+20}, "seebeck_coefficient_at_that_power_factor_microvolt_per_K": {"300 K": -181, "600 K": -181, "900 K": -185}, "gap_of_these_bands_eV": 2.64}, "ground_state": {"method": "r²SCAN+rVV10", "program": "dft", "energy_above_hull_meV_per_atom": 233, "magnetic_order": "none"}, "notes_on_the_results": {"notes": ["The bands have a gap of 2.64 eV, against a gap of 2.65 eV without spin–orbit coupling.", "Within 0.3 eV of their bottom, the conduction bands have minima at the zone-boundary point k = (0.5, 0.5, −0.5) (2 valleys) and at a point near k = (0, 0.5, 0) (2 valleys, 0.16 eV higher). Here k is in the reciprocal axes of the conventional cell. Valleys with a barrier of under 15 meV between them count as one. Where two bands cross, the interpolation can make the crossing look like a valley.", "The sums count the calculated bands' states within 1.2 eV of the band edges, with BoltzTraP2's limit on the Fermi function's argument (fd._FD_XMAX) set to 60. For the second set, our script finds the mean squared velocity at each energy in bins of 0.005 meV, on up to eight randomly shifted k-meshes.", "BoltzTraP2 interpolated the bands from 1,289 k-points that symmetry leaves distinct, and misses further points near the edges by about 1 meV. The crystal's lattice planes lie up to 11.1 Å apart, so each k-point near a band edge was put on a line of 16 across the zone, at right angles to those planes. As a check, the sums were repeated with lines of half as many, and with a Fourier series that is smoother from one line to the next, each time with other random shifts. That changes the given tables of Seebeck coefficients and conductivities by 1% or less, with a coefficient's size taken as at least 86 μV/K and at most 500.", "The values without an axis are for grains of all orientations side by side. In so low a symmetry the axes are the conductivity's principal ones, which are found anew at each doping and temperature. It can conduct under 5% as well along the second and along the third as it does at best, so the coefficient there is of little use."]}, "run_times": {"this_property": ["r²SCAN single point (34 atoms, 30 k-points): 20 s on 4 vCPUs (AMD EPYC).", "r²SCAN single point (34 atoms, 108 k-points): 15 s on 16 vCPUs (AMD EPYC).", "r²SCAN single point with band energies, 3 runs (34 atoms, 30 k-points): from 12 s (bands at 15 k-points) to 20 s (bands at 65 k-points) on 16 vCPUs (AMD EPYC), summing to 47 s.", "r²SCAN+SOC single point with band energies, 2 runs (34 atoms, 30 k-points): 71 s (bands at 35 k-points) and 7.2 min (bands at 146 k-points) on 16 vCPUs (Intel Xeon).", "r²SCAN+SOC single point with band energies, 5 runs (34 atoms, 30 k-points): from 4.2 min to 13 min (both of those: bands at 229 k-points) on 16 vCPUs (Intel Xeon), summing to 44 min.", "BoltzTraP2, band interpolation and Boltzmann transport, 3 runs (34 atoms, 20 bands): from 30 s (653 irreducible k-points) to 50 s (1,289 irreducible k-points) on 4 vCPUs (AMD EPYC), summing to 2.1 min.", "BoltzTraP2, band interpolation and search for valleys (34 atoms, 20 bands, 149 irreducible k-points): 3 s on 4 vCPUs (AMD EPYC).", "Together these used 14 vCPU-hours."]}}